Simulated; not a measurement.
{"material": "amorphous SiO₂/largely crystalline HfO₂ with an oxide layer of 75% Tb and 25% Pr", "family": "dipole layers between amorphous silica and largely crystalline hafnia", "design": {"dopant": "Pr", "codopant": "Tb", "share": 75}, "added_cations_1e14_per_cm2": {"Pr": 1.81, "Tb": 5.44}, "method": "Learned potentials made this structure. NEP89 quenched the two films, and PET-MAD relaxed them, and then, with every mass set to 25 u, melted the middle of the stack at 5000 K, held it at 3200 K for 4.5 ps, cooled it to 1400 K in 9 ps and then to 100 K, and relaxed it. r²SCAN in our DFT code at 500 eV (PAW, Γ point, dipole correction) then relaxed it for up to 12 steps, towards 0.12 eV/Å. Atoms tagged 0 stayed where the potentials put them, and those tagged 2 moved as one body. The undoped stacks' and crystalline oxides' values were calculated beforehand in our DFT code, with the same PAW files. A threshold shift is the vacuum step of a blank, which is the same stack with a layer of HfO₂, less this stack's. The learned potential is poor for open 4f shells, so it melted La in place of Pr, and only the DFT relaxation tells the two apart. There Pr is trivalent, with its 4f electrons held in the core, so their levels are left out of the gap. The learned potential is poor for open 4f shells, so it melted Y in place of Tb, and only the DFT relaxation tells the two apart. There Tb is trivalent, with its 4f electrons held in the core, so their levels are left out of the gap.", "check_against_measurements": "This method missed its check: for six elements, differences between mean shifts were 0.32 V off, where 0.25 was allowed and predicting no change gives 0.44. That supports a large change's direction, and not its size. The other quantities are unchecked. No measured shift was compared for Pr. No measured shift was compared for Tb.", "limits": "There is no silicon channel, gate metal or fixed charge, and the layer was put at the interface by hand. The potentials have no explicit long-range electrostatics. PET-MAD's energies favour large dipoles more than r²SCAN's do, so it probably exaggerates differences between layers. The slab's free faces can set its gap. The melt's height is fixed by an assumed volume for each oxide, which the added thickness mostly repeats.", "note": "This is one small glass. Its step scatters from glass to glass by 0.6 to 1.2 V, depending on the layer, so only the mean of many is a prediction. A state's shares are as our DFT code divides it among the atoms, and another division would give other shares.", "caution": "Some of these results are doubtful; see the notes after them.", "zero_of_the_shifts": "The blank only adds HfO₂ to HfO₂, which should shift nothing, yet its vacuum step lies 0.26 ± 0.05 V from that of the stack with no layer, for an unknown cause. So the zero of these shifts is unsure by about that much, and those from the blank were mostly more negative than the measured ones.", "threshold_shift_of_all_cells_V": {"mean": -0.464, "standard_error": 0.074, "cells": 128, "mean_from_the_stack_with_no_layer": -0.199}, "r2SCAN": {"vacuum_step_hafnia_less_silica_eV": -0.493, "slab_gap_eV": 4.255, "highest_filled_state_shares": {"Si": 0.01, "O": 0.96, "Hf": 0.03, "Tb": 0.01, "Pr": 0.0}, "lowest_empty_state_shares": {"Si": 0.0, "O": 0.43, "Hf": 0.56, "Tb": 0.01, "Pr": 0.0}, "threshold_shift_V": -1.047, "largest_force_left_eV_per_angstrom": 0.112, "dopants": {"Pr": {"effective_coordination_number": 5.11, "oxygen_bond_angstrom": 2.425, "share_of_its_oxygens_on_Si": 0.27, "share_of_its_oxygens_on_Hf": 0.73}, "Tb": {"effective_coordination_number": 4.97, "oxygen_bond_angstrom": 2.256, "share_of_its_oxygens_on_Si": 0.38, "share_of_its_oxygens_on_Hf": 0.62}}, "Si_O_Si_bridges": 43, "oxygens_on_one_Si": 10, "O_O_bonds": 0}, "structure_from_the_learned_potentials": {"cell_angstrom": [10.5, 10.5, 30.0], "elements": "Si O Si O O O O Si Si Si O Si Si O O O O O Si O O O Si Si O O Si O O Si Si O Si O O O O O Si O O Si O O O O O Si Si O O O O Si Si O O O O O O Si Si O O O O Si O Si O O O Hf Hf O Hf Hf O Hf Hf O O O O O O O O O Hf Hf Hf O O O O O O O Hf Hf Hf Hf O O O O Hf O O O Hf O O Hf O O O O O Hf O O O O O Hf O O O O Hf O Hf Hf Hf Hf O O O O O Hf Tb O O O O Pr Tb O Tb O Pr Tb Tb O O O O O O Tb", "tags": "11111001000011011001110101010110000100111000010100101100000111001011101122211121121121111122211112121112121211111212221211212212111211111211122111111111111111111111", "positions_angstrom": [[6.452, 6.862, 9.926], [0.574, 8.402, 13.518], [1.022, 3.578, 10.743], [6.225, 9.81, 12.653], [10.335, 2.526, 10.943], [4.228, 0.771, 6.242], [3.615, 0.023, 8.597], [10.182, 6.101, 10.34], [8.544, 1.323, 6.358], [1.654, 8.799, 6.862], [7.317, 7.693, 6.339], [6.32, 3.353, 6.394], [9.76, 7.89, 12.657], [7.126, 3.328, 10.322], [10.498, 6.438, 8.783], [6.421, 5.761, 11.167], [8.809, 5.281, 10.478], [3.289, 8.769, 6.693], [4.272, 9.977, 7.212], [7.44, 0.166, 10.368], [9.117, 1.37, 19.902], [7.024, 8.18, 10.629], [1.027, 1.058, 6.073], [5.832, 3.21, 9.367], [3.034, 5.487, 8.259], [4.628, 2.615, 10.332], [7.544, 6.204, 6.982], [10.196, 7.484, 11.152], [8.376, 9.32, 8.222], [6.03, 10.384, 14.214], [7.602, 4.559, 11.298], [3.107, 3.1, 7.368], [0.102, 6.146, 7.204], [7.594, 2.522, 5.809], [7.888, 10.376, 5.942], [0.302, 0.536, 12.545], [9.104, 5.886, 6.675], [1.35, 9.315, 8.404], [3.795, 3.452, 11.453], [9.889, 0.102, 9.994], [0.74, 5.125, 11.117], [2.081, 4.222, 7.903], [1.308, 1.248, 7.679], [0.946, 4.78, 6.896], [2.177, 1.953, 5.295], [2.253, 3.045, 11.664], [8.712, 1.345, 8.002], [7.342, 9.497, 11.531], [7.343, 9.203, 6.942], [6.665, 4.953, 6.402], [5.689, 9.218, 15.369], [1.139, 9.95, 5.815], [4.974, 1.061, 14.261], [4.138, 5.625, 9.384], [8.544, 0.18, 9.126], [5.803, 9.532, 7.334], [6.145, 2.661, 7.873], [0.892, 7.412, 6.554], [7.179, 6.339, 8.561], [2.201, 8.258, 15.62], [1.41, 3.6, 9.196], [0.31, 0.937, 11.032], [2.012, 0.276, 8.79], [4.918, 3.121, 5.557], [3.624, 5.042, 10.834], [10.025, 1.533, 5.713], [1.772, 0.771, 10.291], [2.007, 7.738, 14.084], [5.318, 4.668, 8.93], [3.613, 2.255, 6.068], [4.831, 7.072, 9.627], [3.363, 8.084, 13.272], [2.084, 9.593, 22.856], [9.09, 7.922, 23.986], [0.351, 5.485, 22.378], [0.367, 6.098, 20.419], [9.073, 2.505, 21.734], [0.611, 5.362, 18.407], [9.099, 4.496, 22.883], [3.661, 0.337, 19.544], [8.473, 2.619, 16.58], [7.34, 6.677, 24.114], [8.508, 4.575, 15.968], [7.236, 1.033, 21.544], [5.588, 1.53, 23.56], [6.498, 8.783, 18.343], [9.283, 9.392, 18.868], [5.368, 6.312, 18.448], [3.858, 1.073, 21.505], [7.381, 6.19, 20.316], [3.831, 0.194, 23.393], [7.332, 0.194, 23.405], [5.587, 7.93, 23.98], [1.99, 6.965, 18.485], [3.747, 3.655, 21.297], [0.417, 8.764, 20.636], [3.792, 1.439, 17.787], [3.842, 9.116, 24.696], [9.389, 6.664, 18.441], [9.09, 1.526, 23.576], [0.322, 0.199, 19.599], [1.825, 2.362, 17.604], [5.799, 7.653, 20.062], [3.851, 5.488, 22.376], [3.833, 6.216, 20.462], [2.089, 1.53, 23.558], [0.595, 0.805, 17.654], [2.079, 7.023, 22.179], [7.57, 0.019, 19.588], [7.451, 8.779, 20.683], [0.426, 0.977, 21.59], [4.116, 8.847, 20.212], [2.037, 2.576, 21.765], [5.601, 4.502, 22.873], [9.801, 2.14, 15.154], [0.33, 0.192, 23.403], [5.581, 7.022, 22.174], [3.84, 6.675, 24.117], [5.671, 0.718, 19.399], [0.336, 9.112, 24.705], [7.572, 0.102, 14.775], [7.501, 9.236, 16.552], [7.33, 9.115, 24.705], [4.747, 3.951, 17.277], [2.1, 4.5, 22.875], [0.341, 6.671, 24.123], [7.386, 3.557, 21.42], [7.355, 5.486, 22.376], [0.049, 3.57, 17.516], [4.402, 3.757, 12.897], [9.051, 6.749, 13.494], [5.589, 9.595, 22.844], [5.845, 2.267, 17.944], [2.285, 4.157, 18.704], [4.174, 4.662, 19.103], [9.211, 7.688, 20.215], [5.612, 2.652, 21.753], [2.086, 7.925, 23.985], [2.013, 1.656, 19.758], [7.598, 3.402, 18.261], [0.307, 3.524, 21.312], [9.093, 7.019, 22.178], [9.084, 9.589, 22.859], [2.243, 7.847, 20.239], [9.74, 0.152, 14.331], [5.196, 5.805, 14.659], [2.331, 3.026, 15.757], [7.783, 4.248, 12.828], [5.433, 3.252, 19.689], [4.648, 7.363, 16.311], [0.605, 8.285, 17.107], [9.426, 9.109, 15.979], [7.519, 5.575, 17.96], [6.535, 2.576, 15.975], [0.468, 4.382, 15.029], [7.467, 5.705, 14.477], [4.035, 6.103, 12.875], [7.533, 0.717, 17.54], [2.085, 9.586, 18.982], [2.022, 6.078, 13.944], [7.125, 7.149, 16.275], [8.726, 9.19, 12.424], [0.594, 6.08, 16.534], [4.521, 3.004, 15.047]]}, "structure_after_r2SCAN": {"cell_angstrom": [10.5, 10.5, 30.0], "elements": "Si O Si O O O O Si Si Si O Si Si O O O O O Si O O O Si Si O O Si O O Si Si O Si O O O O O Si O O Si O O O O O Si Si O O O O Si Si O O O O O O Si Si O O O O Si O Si O O O Hf Hf O Hf Hf O Hf Hf O O O O O O O O O Hf Hf Hf O O O O O O O Hf Hf Hf Hf O O O O Hf O O O Hf O O Hf O O O O O Hf O O O O O Hf O O O O Hf O Hf Hf Hf Hf O O O O O Hf Tb O O O O Pr Tb O Tb O Pr Tb Tb O O O O O O Tb", "tags": "11111001000011011001110101010110000100111000010100101100000111001011101122211121121121111122211112121112121211111212221211212212111211111211122111111111111111111111", "positions_angstrom": [[6.464, 6.891, 9.915], [0.611, 8.523, 13.443], [1.03, 3.613, 10.752], [6.203, 9.86, 12.587], [10.345, 2.55, 10.929], [4.228, 0.771, 6.242], [3.615, 0.023, 8.597], [10.183, 6.152, 10.345], [8.544, 1.323, 6.358], [1.654, 8.799, 6.862], [7.317, 7.693, 6.339], [6.32, 3.353, 6.394], [9.814, 8.003, 12.585], [7.145, 3.378, 10.276], [10.498, 6.438, 8.783], [6.409, 5.795, 11.159], [8.788, 5.372, 10.474], [3.289, 8.769, 6.693], [4.272, 9.977, 7.212], [7.428, 0.204, 10.334], [9.352, 1.65, 19.67], [7.036, 8.205, 10.616], [1.027, 1.058, 6.073], [5.832, 3.241, 9.355], [3.034, 5.487, 8.259], [4.622, 2.674, 10.317], [7.544, 6.204, 6.982], [10.257, 7.573, 11.082], [8.376, 9.32, 8.222], [6.049, 10.558, 14.097], [7.604, 4.595, 11.272], [3.107, 3.1, 7.368], [0.102, 6.146, 7.204], [7.594, 2.522, 5.809], [7.888, 10.376, 5.942], [0.399, 0.534, 12.476], [9.104, 5.886, 6.675], [1.35, 9.315, 8.404], [3.8, 3.533, 11.433], [9.9, 0.12, 9.975], [0.707, 5.15, 11.132], [2.081, 4.222, 7.903], [1.308, 1.248, 7.679], [0.946, 4.78, 6.896], [2.177, 1.953, 5.295], [2.266, 3.102, 11.675], [8.712, 1.345, 8.002], [7.34, 9.54, 11.5], [7.343, 9.203, 6.942], [6.665, 4.953, 6.402], [5.7, 9.457, 15.294], [1.139, 9.95, 5.815], [5.05, 1.275, 14.105], [4.152, 5.654, 9.35], [8.544, 0.18, 9.126], [5.803, 9.532, 7.334], [6.145, 2.661, 7.873], [0.892, 7.412, 6.554], [7.179, 6.339, 8.561], [2.384, 8.461, 15.423], [1.418, 3.618, 9.205], [0.337, 0.967, 10.988], [2.012, 0.276, 8.79], [4.918, 3.121, 5.557], [3.59, 5.088, 10.771], [10.025, 1.533, 5.713], [1.796, 0.824, 10.264], [2.105, 7.934, 13.902], [5.329, 4.696, 8.898], [3.613, 2.255, 6.068], [4.841, 7.101, 9.609], [3.371, 8.3, 12.977], [2.316, 9.836, 22.625], [9.322, 8.165, 23.756], [0.583, 5.728, 22.147], [0.57, 6.341, 20.186], [9.311, 2.757, 21.512], [0.84, 5.622, 18.208], [9.332, 4.739, 22.653], [3.886, 0.607, 19.31], [8.703, 2.887, 16.454], [7.573, 6.92, 23.883], [8.742, 4.855, 15.839], [7.468, 1.286, 21.313], [5.82, 1.773, 23.33], [6.719, 9.047, 18.182], [9.497, 9.67, 18.695], [5.552, 6.598, 18.256], [4.075, 1.327, 21.272], [7.612, 6.458, 20.087], [4.063, 0.438, 23.162], [7.564, 0.437, 23.174], [5.82, 8.174, 23.749], [2.263, 7.2, 18.272], [3.972, 3.909, 21.068], [0.664, 9.01, 20.406], [3.998, 1.722, 17.546], [4.075, 9.36, 24.466], [9.626, 6.98, 18.212], [9.323, 1.769, 23.346], [0.545, 0.45, 19.386], [2.007, 2.616, 17.393], [6.014, 7.924, 19.877], [4.083, 5.732, 22.146], [4.056, 6.483, 20.251], [2.322, 1.773, 23.328], [0.793, 1.038, 17.42], [2.311, 7.266, 21.949], [7.794, 0.29, 19.388], [7.669, 9.051, 20.495], [0.653, 1.226, 21.363], [4.345, 9.128, 20.012], [2.27, 2.824, 21.545], [5.833, 4.746, 22.642], [9.943, 2.413, 14.955], [0.562, 0.435, 23.173], [5.813, 7.265, 21.943], [4.072, 6.918, 23.886], [5.888, 0.988, 19.175], [0.568, 9.355, 24.474], [7.613, 0.271, 14.59], [7.587, 9.447, 16.365], [7.562, 9.358, 24.474], [4.953, 4.254, 17.078], [2.332, 4.743, 22.644], [0.573, 6.914, 23.892], [7.618, 3.806, 21.198], [7.588, 5.73, 22.145], [0.24, 3.824, 17.33], [4.464, 3.934, 12.813], [9.142, 6.799, 13.366], [5.822, 9.838, 22.614], [6.065, 2.547, 17.74], [2.496, 4.404, 18.484], [4.374, 4.922, 18.901], [9.432, 7.961, 20.007], [5.846, 2.902, 21.53], [2.319, 8.168, 23.754], [2.229, 1.909, 19.525], [7.794, 3.688, 18.094], [0.544, 3.772, 21.086], [9.325, 7.262, 21.948], [9.316, 9.832, 22.628], [2.494, 8.107, 20.015], [9.8, 0.381, 14.262], [5.25, 6.03, 14.501], [2.465, 3.306, 15.565], [7.796, 4.254, 12.785], [5.644, 3.524, 19.478], [4.719, 7.532, 16.163], [0.77, 8.55, 16.944], [9.521, 9.329, 15.851], [7.723, 5.876, 17.779], [6.758, 2.888, 15.778], [0.61, 4.655, 14.866], [7.522, 5.803, 14.362], [4.146, 6.328, 12.682], [7.739, 0.993, 17.329], [2.316, 9.84, 18.745], [2.136, 6.272, 13.771], [7.227, 7.383, 16.064], [8.734, 9.258, 12.36], [0.812, 6.345, 16.359], [4.652, 3.236, 14.928]]}, "notes_on_the_results": {"known_limit": "Where our DFT code holds a lanthanide's 4f shell in the core, it uses pslibrary's PAW files with an added f projector. That projector was set by agreement with VASP, so a repeat in VASP isn't wholly independent. "}, "run_times": ["melt and quench of 2 cells with the learned potential PET-MAD, 64 runs (164 atoms): 2,642 to 5,636 s each on 4 vCPUs (AMD EPYC, Intel Xeon).", "r²SCAN relaxation in our DFT code, 128 runs (164 atoms): 145 to 1,518 s each on 16 vCPUs (AMD EPYC, Intel Xeon).", "HSE06 single point in our DFT code, 4 runs (164 atoms): 459 to 726 s each on 16 vCPUs (AMD EPYC)."]}